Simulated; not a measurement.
{"formula": "Cs2TiF6", "space_group": "P-3m1", "property": "lattice thermal conductivity", "of": {"temperature_K": 300}, "method": {"name": "the phonons' Boltzmann equation with three-phonon, four-phonon and isotope scattering, and wave-like tunnelling between branches, on forces from r²SCAN", "program": "The DFT code, phono3py 4.13 and FourPhonon 1.3, with our own scripts for the force constants", "known_error": "In our tests near 300 K, some in PBEsol, crystals that were too anharmonic for this method or had imaginary modes came out at 0.3 to 4 times the measured value."}, "notes": ["Wavevectors q are in the reciprocal axes of the conventional cell.", "The remaining notes are on the crystal's structure and ground state.", "The gap of a halide in r²SCAN is typically 25 to 35% too narrow, by our tests."], "caution": "Some of these results are doubtful; see the notes after them.", "structure": {"cell": {"a": 6.206, "c": 4.979}, "sites": [["Cs", "2d", "1/3", "2/3", 0.3003], ["Ti", "1a", 0, 0, 0], ["F", "6i", 0.1447, 0.8553, 0.7885]], "relaxed_in": "r²SCAN", "starting_structure": "a measured one from the Crystallography Open Database"}, "values": {"conductivity_W_per_m_K": null}, "ground_state": {"method": "r²SCAN", "program": "dft", "energy_above_hull_meV_per_atom": 0, "magnetic_order": "none"}, "notes_on_the_results": {"notes": ["The conductivity isn't settled, since at 300 K the calculated widths of its phonons are on average 9.3% of their frequencies, and we trust this perturbation theory only up to 8%. Without four-phonon scattering, whose calculated rates are unsure once they are so high, the mean width would be 3.3%. The fitted force constants give no imaginary phonon.", "The solution itself came to 0.85 W/(m K), as a mean over directions. That and the figures below may be far off, and count as no values. In our tests, crystals that were too anharmonic mostly came out at 0.4 to 0.9 times their measured conductivities, but CuI at 4 times. The force constants were fitted to the forces in 100 randomly displaced supercells, with Born charges found by perturbation theory with r²SCAN.", "By direction, the solution came to 0.92 W/(m K) in the plane of a and b, and 0.70 along c.", "The heat capacity is 1.95 MJ/(m³ K). In displacements as large as classical thermal motion's, the cubic forces are 22% of the harmonic ones. The strongest bonds set that figure, which says little of a loosely held atom. Over all the modes, most of which carry little heat, the phonons' widths are on average 9.3% of their frequencies, and would be 3.3% without four-phonon scattering. Four-phonon collisions make 25% of the scattering of those that carry the heat.", "Half of the heat is carried by phonons below 41 cm⁻¹, and nine tenths below 264, in a spectrum that reaches 647 and whose widest gap runs from 306 to 451. Half is carried by free paths of over 4.9 nm, in modes that hold 2.2% of the heat capacity. Half is carried by phonons that are faster than 1.7 km/s, and half by those that live longer than 3.0 ps. These medians follow whichever modes still carry the heat, so more scattering can raise them.", "By frequency, in steps of 100 cm⁻¹ from zero, the shares of the heat are 86, 3, 3, 0, 0 and 4%, with 3% above 600. By branch, counted from the lowest at each wavevector, the first 6 carry 18, 25, 24, 6, 4 and 5%, and the other 21 together 17%.", "These are the 8 modes with the largest shares of the heat on this mesh of 1,053 wavevectors, each with its number of equivalent wavevectors, its frequency, speed and lifetime, and their joint share: branch 3 at q = (1/9, 0, 0), ×6, 23 cm⁻¹, 3.4 km/s, 7.7 ps, 3.7%; branch 2 at q = (1/9, 0, 0), ×6, 12 cm⁻¹, 1.8 km/s, 24 ps, 3.3%; branch 3 at q = (0, 0, 1/13), ×2, 14 cm⁻¹, 2.7 km/s, 31 ps, 2.4%; branch 3 at q = (0, 1/9, 1/13), ×6, 29 cm⁻¹, 3.3 km/s, 6.3 ps, 2.3%; branch 3 at q = (1/9, 0, 1/13), ×6, 25 cm⁻¹, 2.9 km/s, 7.0 ps, 2.0%; branch 3 at q = (1/9, 1/9, 1/13), ×12, 41 cm⁻¹, 3.0 km/s, 3.9 ps, 1.9%; branch 3 at q = (1/9, 1/9, 0), ×6, 39 cm⁻¹, 3.1 km/s, 6.0 ps, 1.7%; branch 2 at q = (0, 1/9, 1/13), ×6, 13 cm⁻¹, 1.5 km/s, 20 ps, 1.5%. The modes nearest Γ also stand for the longer waves that the mesh misses, so their shares, and those of the lowest frequencies, depend on the mesh. The four-phonon rates are sampled at random, so the lifetime and share of a mode that is scattered mostly that way can be far off.", "It would be 43% higher without four-phonon scattering, the same with one isotope of each element, and the same by relaxation times, which treat every collision as resisting the flow. Tunnelling between modes gives 23% of it, or 0.19 W/(m K), which is left out of the shares of the heat above. Our own correction for the longest sound waves, which phono3py's mesh samples poorly, gives 7% of the conductivity. In grains of 100 nm, whose walls scatter every phonon, it is 0.78 W/(m K), or 92% as much. That includes 0.19 W/(m K) of tunnelling, which was calculated again with the walls' scattering added to the modes' widths. Of the heat in those grains, tunnelling aside, half is carried below 44 cm⁻¹ and nine tenths below 286, and the lowest three branches carry 65%. With tunnelling, the conductivity within such a grain is 0.86 W/(m K) along a, 0.86 along b and 0.64 along c. Tunnelling isn't calculated again for the mean values without four-phonon scattering and with one isotope of each element, but is held at 0.19 W/(m K).", "By the fitted force constants, the lowest optical mode at Γ is 57 cm⁻¹, moving the atoms mostly along c, with 100% of its kinetic energy on Cs; and the lowest mode of the waves that double the cell, at L, is 45 cm⁻¹, moving the atoms mostly perpendicular to c, with 74% of its kinetic energy on Cs and 18% on F. A mode can be low because its atoms are heavy, so these shares needn't show which atom is held most loosely.", "At 300 K its phonons are strongly damped. Heat then also shifts their frequencies, which is left out, and can change the value by a third or more.", "A separate calculation of its harmonic spectrum, by frozen waves, found no imaginary mode at its own wavevectors.", "The remaining notes are on the crystal's structure and ground state.", "Learned potentials relaxed some other structures of this formula and put them higher, and DFT didn't calculate them, so one may still be lower."]}, "run_times": {"this_property": ["Drawing of randomly displaced supercells: 1 s on 4 vCPUs (AMD EPYC).", "r²SCAN single point, 102 runs: from 6 s (27 atoms, 4 k-points) to 22 s (45 atoms, 6 k-points) on 4 vCPUs (AMD EPYC), summing to 21 min.", "r²SCAN single point, 2 runs (45 atoms, 9 k-points): 8 s each on 16 vCPUs (AMD EPYC).", "r²SCAN DFPT permittivity and Born charges with their ground state (9 atoms, 80 k-points, further k-points of its own for the field's response): 9 s on 16 vCPUs (AMD EPYC).", "phono3py and FourPhonon, phonon Boltzmann transport with three-phonon scattering and randomly sampled four-phonon processes, after a fit of force constants to given forces (9 atoms, 1,053 three-phonon q-points): 2.9 min on 16 vCPUs (AMD EPYC).", "Together these used 2.3 vCPU-hours."]}}